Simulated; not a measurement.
{"formula": "Hf5Fe4Ir", "space_group": "P4/mmm", "property": "Mössbauer parameters", "of": {"nucleus": "193Ir"}, "method": {"name": "r²SCAN", "program": "dft", "known_error": "These runs use the DFT code's usual PAW data, as the ground state did."}, "notes": ["The hyperfine field rests on the calculated magnetic order, leaves out its orbital and dipolar parts, which can be as large, and isn't given as a value. It has hardly been tested at this nucleus, and may be several times off.", "Spin–orbit coupling is left out, which can move the gradients at and beside Hf and Ir. In our tests it moved some heavy elements' by next to nothing, and Bi's in Bi₂Se₃ by over half.", "The gradients are those of the magnetic state, whose order, uneven filling of the orbitals or slight distortion can give a site a gradient or an asymmetry that the structure's symmetry forbids.", "The remaining notes are on the crystal's structure and ground state.", "r²SCAN puts the magnetic metals Cr, Fe and Co too low in energy beside many of their compounds, so one that has been made can seem unstable, most of all where that element is among its competing phases.", "r²SCAN can give a metal moments that are too large, or that the real one lacks, and can choose the wrong order."], "caution": "The crystal's structure or ground state is in some doubt; see the notes after the results.", "structure": {"cell": {"a": 3.154, "c": 15.979}, "sites": [["Hf", "1a", 0, 0, 0], ["Hf", "2g", 0, 0, 0.1961], ["Hf", "2g", 0, 0, 0.3924], ["Fe", "2h", 0.5, 0.5, 0.0989], ["Fe", "2h", 0.5, 0.5, 0.2983], ["Ir", "1d", 0.5, 0.5, 0.5]], "relaxed_in": "r²SCAN", "starting_structure": "a calculated one from the Alexandria database"}, "values": {"sites": {"Ir": {"isomer_shift_mm_per_s": 1.29, "quadrupole_splitting_mm_per_s": -1.37, "Vzz_1e21_V_per_m2": -8.5, "asymmetry": 0.54, "Vzz_axis": "along c", "contact_hyperfine_field_T": null}}}, "ground_state": {"method": "r²SCAN", "program": "dft", "energy_above_hull_meV_per_atom": 77, "magnetic_order": "antiferromagnetic"}, "notes_on_the_results": {"notes": ["The parameters are for atoms at rest. Velocities are for the γ ray of 73 keV. The splitting has the sign of eQVzz, for the ground level's tabulated quadrupole moment Q of +751 mb (Stone, IAEA, INDC(NDS)-0833, 2021).", "At Ir the calculation gives a contact hyperfine field of size 45.2 T.", "By Löwdin's projections in the DFT code, Ir's d orbitals hold 7.98 electrons, and dxy + dx²−y² − (dxz + dyz)/2 − dz² is +0.04, with z along the axis of Vzz. These counts move charge from anions to cations, so they compare only between sites with like neighbours, and to about 0.03 electron. A positive imbalance makes Vzz more positive, but uneven p orbitals, which aren't counted, often outweigh it.", "The isomer shift is against Ir metal, from the density at the nucleus by a straight line that is fitted to the measured shifts of 7 sites. So few sites make the known error itself unsure, and five of them are complex ions, which we calculated in salts of our own choice.", "The remaining notes are on the crystal's structure and ground state.", "In its magnetic order, a distortion strains the crystal by up to 0.8%, which is averaged out in the structure that is given."]}, "run_times": {"this_property": ["r²SCAN single point with electric field gradients (20 atoms, 588 k-points, spin-polarised): 4.1 min on 16 vCPUs (Intel Xeon).", "r²SCAN single point with electric field gradients on a coarser k-mesh as a check (20 atoms, 312 k-points, spin-polarised): 3.8 min on 16 vCPUs (Intel Xeon).", "r²SCAN single point (20 atoms, 288 k-points, spin-polarised): 3.5 min on 16 vCPUs (Intel Xeon).", "Together these used 3.0 vCPU-hours."]}}